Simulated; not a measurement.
{"material": "amorphous Si₅₅Ge₂₇Mg₁₈ oxide", "family": "silicate glasses and oxynitrides", "design": {"base": "Si", "second": "Mg", "second_percent": 18, "third": "Ge", "third_percent": 27, "fourth": null, "fourth_percent": 0, "nitrogen": 0}, "nominal_atomic_percent": {"Ge": 9.57, "Mg": 6.38, "O": 64.54, "Si": 19.5}, "method": "One cell of this glass, which learned potentials quenched from the melt and DFT then relaxed. One cell's values scatter about the glass's. Springs kept the hot anions from pairing. So fast a quench leaves more disorder than a real glass has, and the composition may really crystallise or unmix. VASP then calculated the cells in r²SCAN+rVV10 at one k-point, without spin. A cell counts as relaxed if no force is over 0.15 eV/Å. A learned potential proposes how the ions follow a strain or a field, and directions in which it slides are pinned. That can leave one cell's modulus a fifth too high. The moduli are Voigt's averages, an upper bound. Neighbours are counted within 1.32 times the cation's usual distance to its three nearest anions, and their means are over the cations. The mean bond length averages each kind of bond's median. The formation energy is from the elements' crystals and molecules, whose runs had their own cutoff and k-meshes, with no correction. The electrons' responses are plain r²SCAN's. The spectrum is of independent electrons on a finer mesh, with the empty bands raised by HSE06's shift. Tauc's line is fitted where α is 30,000 to 200,000 per cm, and no gap is given where it ends well below the cells' lowest transitions. The index is at 633 nm, from ε∞ in a finite field, with that spectrum's dispersion.", "check_against_measurements": {"summary": "Against measurements on dense films and bulk glasses of oxides and oxynitrides, this method's mean error, and its root-mean-square error in a change, were: density 1% low and 5% (45 cases); Young's modulus 18% low and 21% (29 cases); index 1% high and 3% (34 cases); dielectric constant κ 3% low and 37% (76 cases); Tauc gap 13% low and 23% (31 cases, and 1 with no value). Over amorphous materials of all sorts, they were 1% high and 2% for 50 bond lengths, and 1% high and 13% for 53 coordination numbers. No formation energy or thermal conductivity was compared.", "properties": {"density": {"bar": "met", "least_change_taken_as_resolved": "12%"}, "Young's modulus": {"bar": "missed, with an error in a change of 21% (23% among films), against a bar of 11% and 64% for predicting no change", "least_change_taken_as_resolved": "26%"}, "refractive index": {"bar": "missed, with an error in a change of 4.1% among films, against a bar of 3.5% and 19% for predicting no change", "least_change_taken_as_resolved": "7%"}, "dielectric constant κ": {"bar": "missed, with an error in a change of 37% (45% among films), against a bar of 15% and 90% for predicting no change", "least_change_taken_as_resolved": "57%"}, "Tauc gap": {"bar": "missed, with an error in a change of 23%, against a bar of 9% and 39% for predicting no change", "least_change_taken_as_resolved": "26%"}, "mean bond length": {"bar": "missed, with an error in a change of 2.7% among films, against a bar of 2% and 22% for predicting no change", "least_change_taken_as_resolved": "4%"}, "mean coordination number": {"bar": "missed, with an error in a change of 13% (15% among films), against a bar of 10% and 69% for predicting no change", "least_change_taken_as_resolved": "17%"}}}, "atoms_in_the_cell": {"Ge": 9, "Mg": 7, "O": 63, "Si": 19}, "density_g_per_cm3": 2.923, "youngs_modulus_gpa": 67.548, "mean_coordination": 4.114, "mean_bond_length_angstrom": 1.739, "formation_energy_ev_per_atom": -2.595, "static_dielectric_constant": 6.473, "refractive_index": 1.575, "tauc_gap_ev": 5.302, "bulk_modulus_gpa": 38.842, "shear_modulus_gpa": 27.909, "electronic_dielectric_constant": 2.444, "hse06_gap_between_levels_at_gamma_ev": 4.55, "failures": [], "structure_from_the_learned_potential": {"cubic_cell_side_angstrom": 11.053, "positions_angstrom": {"Ge": [[7.907, 7.212, 8.744], [8.655, 1.16, 8.686], [6.911, 4.183, 5.588], [4.021, 10.267, 9.349], [2.47, 3.415, 7.415], [7.713, 3.903, 10.116], [1.881, 1.155, 10.524], [2.862, 3.364, 4.241], [8.032, 8.593, 2.774]], "Mg": [[8.886, 6.49, 0.497], [5.199, 4.784, 8.663], [7.02, 10.599, 0.103], [4.835, 1.361, 0.816], [5.35, 9.462, 2.731], [6.6, 10.03, 7.394], [5.743, 2.253, 8.064]], "O": [[0.044, 5.754, 3.643], [2.4, 10.73, 3.589], [3.949, 3.053, 8.16], [1.526, 9.777, 1.318], [3.163, 4.342, 5.769], [6.011, 5.645, 2.692], [8.221, 3.051, 5.496], [5.688, 3.171, 1.758], [1.956, 5.133, 10.625], [3.522, 6.793, 6.911], [8.609, 10.808, 9.86], [3.545, 1.827, 4.598], [0.139, 10.247, 5.135], [8.33, 8.137, 10.381], [10.071, 1.144, 7.69], [0.328, 0.766, 0.206], [7.913, 5.654, 9.923], [3.664, 8.655, 2.575], [7.79, 8.749, 7.954], [8.64, 7.122, 2.265], [6.072, 6.67, 8.318], [3.666, 4.248, 2.982], [1.104, 8.37, 3.428], [10.572, 9.058, 9.17], [1.219, 7.103, 8.933], [1.669, 4.799, 8.023], [6.107, 3.415, 9.713], [5.123, 8.667, 6.816], [9.598, 6.76, 8.21], [9.792, 3.478, 3.461], [4.655, 10.559, 5.011], [6.23, 3.985, 7.131], [4.141, 8.548, 9.151], [0.294, 8.316, 6.845], [6.91, 1.363, 0.595], [1.154, 10.858, 7.432], [0.485, 4.157, 1.568], [3.798, 6.108, 9.117], [7.764, 2.108, 2.98], [6.541, 8.09, 3.792], [9.461, 1.015, 4.659], [3.073, 1.922, 0.367], [4.894, 6.284, 4.869], [7.037, 9.584, 1.729], [2.433, 10.664, 9.83], [8.075, 3.776, 0.804], [5.237, 10.901, 10.385], [10.696, 6.257, 0.169], [4.394, 10.891, 7.632], [4.77, 0.37, 2.583], [5.766, 3.614, 4.363], [2.315, 6.427, 4.533], [8.907, 9.57, 3.939], [1.325, 2.337, 6.632], [10.692, 0.016, 2.648], [7.391, 5.787, 5.015], [7.147, 0.852, 7.851], [1.267, 1.971, 9.062], [1.778, 6.401, 1.844], [8.816, 2.76, 9.362], [9.97, 9.624, 0.642], [2.584, 9.339, 6.078], [1.188, 3.317, 3.978]], "Si": [[10.07, 10.687, 4.081], [5.289, 4.209, 2.933], [0.127, 10.565, 1.204], [3.812, 0.407, 3.862], [7.233, 2.581, 1.542], [9.405, 9.373, 10.196], [1.001, 9.669, 6.347], [2.171, 5.828, 9.194], [0.11, 4.204, 3.131], [4.582, 7.403, 8.064], [2.248, 9.331, 2.713], [0.904, 5.528, 0.746], [4.077, 9.835, 6.354], [1.284, 6.768, 3.334], [3.468, 6.034, 5.522], [10.912, 7.716, 8.293], [8.839, 2.401, 4.154], [6.277, 6.514, 4.066], [0.63, 1.291, 7.721]]}}, "structure_relaxed_by_dft": {"cubic_cell_side_angstrom": 11.035, "positions_angstrom": {"Ge": [[7.902, 7.19, 8.718], [8.647, 1.147, 8.657], [6.882, 4.181, 5.587], [3.999, 10.256, 9.333], [2.463, 3.403, 7.409], [7.715, 3.876, 10.105], [1.873, 1.174, 10.507], [2.854, 3.375, 4.231], [8.024, 8.578, 2.766]], "Mg": [[8.855, 6.478, 0.49], [5.197, 4.762, 8.678], [7.006, 10.572, 0.082], [4.84, 1.368, 0.797], [5.345, 9.447, 2.709], [6.627, 10.001, 7.342], [5.726, 2.233, 8.049]], "O": [[0.018, 5.761, 3.646], [2.4, 10.723, 3.578], [3.942, 3.041, 8.162], [1.525, 9.765, 1.313], [3.162, 4.34, 5.767], [6.003, 5.643, 2.684], [8.188, 3.04, 5.508], [5.683, 3.163, 1.749], [1.945, 5.122, 10.617], [3.516, 6.79, 6.913], [8.598, 10.78, 9.835], [3.536, 1.833, 4.585], [0.147, 10.237, 5.131], [8.303, 8.123, 10.357], [10.063, 1.113, 7.658], [0.317, 0.773, 0.201], [7.907, 5.629, 9.905], [3.659, 8.632, 2.582], [7.814, 8.719, 7.9], [8.613, 7.09, 2.265], [6.075, 6.66, 8.32], [3.651, 4.25, 2.959], [1.092, 8.37, 3.429], [10.565, 9.037, 9.159], [1.243, 7.104, 8.924], [1.666, 4.794, 8.012], [6.106, 3.376, 9.706], [5.123, 8.658, 6.815], [9.6, 6.734, 8.207], [9.754, 3.476, 3.469], [4.657, 10.555, 5.005], [6.203, 3.979, 7.133], [4.129, 8.534, 9.146], [0.305, 8.29, 6.83], [6.918, 1.348, 0.592], [1.18, 10.828, 7.423], [0.448, 4.166, 1.566], [3.804, 6.089, 9.112], [7.738, 2.091, 2.993], [6.529, 8.09, 3.788], [9.442, 1.011, 4.668], [3.076, 1.947, 0.359], [4.874, 6.288, 4.856], [7.03, 9.567, 1.713], [2.411, 10.651, 9.827], [8.08, 3.757, 0.815], [5.225, 10.9, 10.358], [10.674, 6.285, 0.169], [4.352, 10.886, 7.619], [4.768, 0.372, 2.563], [5.737, 3.612, 4.356], [2.293, 6.416, 4.541], [8.906, 9.547, 3.933], [1.331, 2.324, 6.599], [10.674, 0.029, 2.645], [7.372, 5.787, 5.018], [7.131, 0.837, 7.828], [1.269, 1.979, 9.029], [1.766, 6.391, 1.854], [8.825, 2.743, 9.341], [9.952, 9.601, 0.647], [2.589, 9.309, 6.043], [1.176, 3.336, 3.975]], "Si": [[10.059, 10.673, 4.081], [5.276, 4.207, 2.917], [0.123, 10.552, 1.201], [3.816, 0.414, 3.852], [7.23, 2.564, 1.549], [9.393, 9.349, 10.179], [1.011, 9.643, 6.332], [2.176, 5.817, 9.188], [0.083, 4.21, 3.134], [4.583, 7.391, 8.063], [2.246, 9.32, 2.709], [0.89, 5.532, 0.747], [4.072, 9.822, 6.342], [1.267, 6.766, 3.342], [3.456, 6.033, 5.524], [10.91, 7.694, 8.282], [8.812, 2.393, 4.167], [6.264, 6.513, 4.061], [0.64, 1.28, 7.69]]}}, "run_times": ["melt and quench on the learned potential PET-MAD-S 1.6 (with VASP's single points, to correct its pressure), 6 runs (98 to 102 atoms): 6,902 to 11,132 s each on 4 vCPUs (AMD EPYC).", "r²SCAN+rVV10 relaxation in VASP, 6 runs (98 to 102 atoms): 479 to 1,460 s each on 16 vCPUs (AMD EPYC, Intel Xeon).", "r²SCAN response to a field in VASP, 4 runs (98 to 102 atoms): 906 to 2,189 s each on 16 vCPUs (AMD EPYC, Intel Xeon).", "r²SCAN response to a field in VASP (again, by damped steps, as the Born charges had missed their sum rule), 3 runs (98 to 102 atoms): 2,632 to 3,063 s each on 16 vCPUs (AMD EPYC).", "r²SCAN+rVV10 force constants in VASP, 4 runs (98 to 102 atoms): 836 to 1,601 s each on 16 vCPUs (AMD EPYC, Intel Xeon).", "r²SCAN+rVV10 elastic constants in VASP, 6 runs (98 to 102 atoms): 1,424 to 2,172 s each on 16 vCPUs (AMD EPYC, Intel Xeon).", "HSE06 levels in VASP, 4 runs (98 to 102 atoms): 235 to 286 s each on 16 vCPUs (AMD EPYC, Intel Xeon).", "r²SCAN optical spectrum in VASP, 4 runs (98 to 102 atoms): 385 to 929 s each on 16 vCPUs (AMD EPYC, Intel Xeon)."]}